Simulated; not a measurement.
{"formula": "Sr4V3O10", "space_group": "Immm", "property": "thermal expansion", "method": {"name": "harmonic phonons by finite displacements in r²SCAN+U", "program": "Our DFT code for the forces and phonopy 4.13 for the interpolation, with our own scripts for the force constants and sums", "known_error": "In our tests of r²SCAN, 11 of 136 crystals with a measured structure had an imaginary mode, and in 7 crystals whose lowest mode was at 20i to 73i cm⁻¹, VASP's lay within 9 cm⁻¹ of it."}, "notes": ["Its magnetic state has less symmetry than its space group, as has any distortion that comes with it, which can split modes, and where it makes two kinds of one named point, the softer is listed.", "The electrons are smeared by 0.15 eV, which weakens any anomaly that comes from the Fermi surface.", "r²SCAN can invent an imaginary mode in a magnetic metal: in our test it gave a stable ferromagnet (hcp Co) a large one, in two programs.", "The k-points can move a metal's low modes far: in our tests a denser mesh raised one by half in one metal, and made a large imaginary one real in another.", "The spectrum is that of this magnetic state, and weak moments that the real metal lacks could hide an instability.", "Wavevectors q are in the reciprocal axes of the conventional cell.", "The remaining notes are on the crystal's structure and ground state.", "r²SCAN+U can choose the wrong magnetic order, or give one to a crystal that really has none.", "A U can give moments to a compound with one d electron that really has none, as it does the metal SrVO₃, and VO₂, whose ions really pair.", "With a U, an order of the d orbitals can distort a crystal far more than it really does."], "caution": "Some of these results are doubtful; see the notes after them.", "values": {"mean_linear_expansion_at_300_K_1e-6_per_K": null}, "structure": {"cell": {"a": 3.845, "b": 3.898, "c": 27.657}, "sites": [["Sr", "4i", 0, 0, 0.2988], ["Sr", "4i", 0, 0, 0.4307], ["V", "2a", 0, 0, 0], ["V", "4i", 0, 0, 0.1389], ["O", "2b", 0, 0.5, 0.5], ["O", "2d", 0.5, 0, 0.5], ["O", "4i", 0, 0, 0.0718], ["O", "4i", 0, 0, 0.2078], ["O", "4j", 0.5, 0, 0.1389], ["O", "4j", 0.5, 0, 0.3609]], "relaxed_in": "r²SCAN+U (U = 1 eV on V)", "starting_structure": "a calculated one from the Materials Project"}, "ground_state": {"method": "r²SCAN+U", "program": "our DFT code", "energy_above_hull_meV_per_atom": 10, "magnetic_order": "antiferromagnetic", "kind_of_order_is_decided_in_this_method": false}, "notes_on_the_results": {"notes": ["No expansion was calculated, since the quasi-harmonic approximation needs every phonon to be real.", "The imaginary modes weren't calculated again with more k-points, although too few can make one where the bands are steep.", "There are imaginary modes at 2 of the 6 wavevectors that were calculated. The lowest calculated mode is 498i cm⁻¹ at q = (1/2, 1/2, 0). It has 95% of its kinetic energy on O, and moves the atoms mostly along a. O moves furthest. So the crystal, as calculated, would distort at 0 K.", "Its d or f orbitals are ordered, and how its modes split depends on which of their states the search found.", "The remaining notes are on the crystal's structure and ground state.", "The crystal's structure is within 0.1 Å of space group I4/mmm.", "The crystal's relaxation began in space group I4/mmm with 17 atoms in the primitive cell, and didn't keep that symmetry.", "The magnetic order is undecided, since the states that were compared may fill their orbitals differently.", "The crystal comes out as a metal with its U, which suits insulators: a U favours moments, and an order of charges or orbitals that would open a gap can be missed."]}, "run_times": {"this_property": ["Our DFT code, r²SCAN+U single point, 151 runs (spin-polarised): from 72 s (34 atoms, 100 k-points) to 23 min (68 atoms, 50 k-points) on 16 vCPUs, summing to 13 h.", "phonopy, phonon spectrum and thermal properties from given force constants (17 atoms): 3 s on 4 vCPUs (AMD EPYC).", "phonopy, phonon density of states from given force constants (17 atoms): 2 s on 4 vCPUs (AMD EPYC).", "Together these used 211 vCPU-hours."]}}